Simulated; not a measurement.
{"formula": "TiIrAs", "space_group": "F-43m", "property": "Seebeck coefficient against doping and temperature", "of": {"carriers": "holes"}, "method": {"name": "Boltzmann equation at a constant relaxation time, on r²SCAN's bands with spin–orbit coupling", "program": "The DFT code and BoltzTraP2 26.3.1", "known_error": "In our tests on 18 doped crystals with gaps under 1 eV in r²SCAN, it missed 76 measured coefficients by 24 μV/K in the median, and nine in ten by under 100."}, "notes": ["BoltzTraP2 interpolated the bands from 130 k-points that symmetry leaves distinct, and misses further points near the edges by about 1 meV.", "Each mass is that of one parabolic band with as many holes and the same conductivity or Seebeck coefficient. Those are of the holes alone, and count the undoped crystal's own among them.", "While one sign of carrier conducts, the coefficient depends on how the relaxation time changes with energy, and not on its length. The second set of values has scattering in proportion to the density of states, which in doped crystals missed measurements by more, nearly always falling short, and sometimes had the wrong sign.", "Doping only moves the Fermi level in the static crystal's bands, which is crude at 10²¹ per cm³. Phonon drag and polarons are left out, and whether the crystal can be so doped or so heated isn't calculated.", "The remaining notes are on the crystal's structure and ground state.", "The gap in r²SCAN is typically 20 to 30% too narrow, by our tests.", "With spin–orbit coupling a gap in r²SCAN is usually too narrow, so it needn't be nearer the real one than the gap without."], "caution": "Some of these results are doubtful; see the notes after them.", "values": {"net_doping_per_cm3": [1e+18, 1e+19, 1e+20, 1e+21], "seebeck_coefficient_microvolt_per_K": {"300 K": [525, 329, 152, 55], "600 K": [634, 436, 248, 114], "900 K": [429, 512, 325, 171]}, "seebeck_coefficient_with_scattering_by_density_of_states_microvolt_per_K": {"300 K": [464, 270, 100, 14], "600 K": [558, 361, 173, 36], "900 K": [374, 417, 228, 68]}, "conductivity_over_relaxation_time_1e18_per_ohm_m_s": {"300 K": [0.035, 0.35, 3.3, 26], "600 K": [0.031, 0.31, 3.0, 25], "900 K": [0.04, 0.28, 2.7, 24]}, "undoped_seebeck_coefficient_microvolt_per_K": {"600 K": -187, "900 K": -90}, "undoped_seebeck_coefficient_with_scattering_by_density_of_states_microvolt_per_K": {"600 K": -353, "900 K": -43}, "undoped_conductivity_over_relaxation_time_1e18_per_ohm_m_s": {"600 K": 0.00054, "900 K": 0.03}, "undoped_carriers_of_each_sign_per_cm3": {"600 K": 7500000000000000.0, "900 K": 5e+17}, "fermi_level_below_the_valence_band_top_eV": {"300 K": [-0.09, -0.03, 0.05, 0.22], "600 K": [-0.25, -0.13, 0.0, 0.2], "900 K": [-0.42, -0.25, -0.07, 0.17]}, "conductivity_mass_in_electron_masses": {"300 K": [0.8, 0.8, 0.84, 1.1], "600 K": [0.91, 0.91, 0.93, 1.1], "900 K": [1.0, 1.0, 1.0, 1.2]}, "seebeck_mass_in_electron_masses": {"300 K": [1.3, 1.3, 1.3, 1.8], "600 K": [1.5, 1.5, 1.5, 2.1], "900 K": [1.9, 1.9, 1.9, 2.5]}, "highest_power_factor_over_relaxation_time_1e10_W_per_m_K2_s": {"300 K": 7.9, "600 K": 33, "900 K": 70}, "doping_at_that_power_factor_per_cm3": {"300 K": 1e+21, "600 K": 1e+21, "900 K": 1e+21}, "seebeck_coefficient_at_that_power_factor_microvolt_per_K": {"300 K": 55, "600 K": 114, "900 K": 171}, "with_a_coefficient_of_at_least_100_microvolt_per_K": {"highest_power_factor_over_relaxation_time_1e10_W_per_m_K2_s": {"300 K": 7.9}, "doping_at_that_power_factor_per_cm3": {"300 K": 2e+20}, "seebeck_coefficient_at_that_power_factor_microvolt_per_K": {"300 K": 121}}, "gap_of_these_bands_eV": 0.98}, "structure": {"cell": {"a": 5.901}, "sites": [["Ti", "4a", 0, 0, 0], ["Ir", "4c", 0.25, 0.25, 0.25], ["As", "4b", 0.5, 0.5, 0.5]], "relaxed_in": "r²SCAN", "starting_structure": "a calculated one from the Open Quantum Materials Database"}, "ground_state": {"method": "r²SCAN", "program": "dft", "energy_above_hull_meV_per_atom": 0, "magnetic_order": "none"}, "notes_on_the_results": {"notes": ["The undoped crystal's own electrons and holes change the coefficient by 10 μV/K or more up to 10¹⁸ per cm³ at 900 K, and the second set's often at heavier doping and lower temperature too. Those values hang on the gap, and on giving electrons and holes the same relaxation time. r²SCAN usually makes a gap too narrow. HSE06 gives these bands a gap of 1.42 eV.", "The bands have a gap of 0.98 eV, against a gap of 1.13 eV without spin–orbit coupling.", "Within 0.3 eV of their top, the valence bands have maxima at Γ (one valley, shared by 2 bands).", "The undoped values hang on the gap, and the coefficient above all on the assumption that electrons and holes have the same relaxation time. At 600 K they hold only for a perfect crystal, since a real one's defects can outnumber so few carriers. At 300 K the gap is too wide for the sums to give them.", "The highest power factor is sought among the dopings of 10¹⁷ to 10²¹ per cm³ that give the coefficient the carriers' own sign, and leave the Fermi level within 0.5 eV of the gap. At 300, 600 and 900 K it is still rising at one of those limits. At 300 K its coefficient is under 100 μV/K in size, so the carriers' own conduction of heat would leave a poor thermoelectric."]}, "run_times": {"this_property": ["r²SCAN+SOC single point with band energies, 3 runs (3 atoms, 6×6×6 k-mesh): from 7 s (bands at 17 k-points) to 14 s (bands at 114 k-points) on 4 vCPUs (AMD EPYC), summing to 30 s.", "BoltzTraP2, band interpolation and Boltzmann transport (3 atoms, 14 bands, 130 irreducible k-points): 15 s on 4 vCPUs (Intel Xeon).", "BoltzTraP2, band interpolation and search for valleys (3 atoms, 14 bands, 130 irreducible k-points): 5 s on 4 vCPUs (Intel Xeon).", "Together these used 3.3 vCPU-minutes."]}}